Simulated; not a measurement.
{"material": "amorphous Dy₀.₆Hf₀.₄O₁.₇ on GaN", "family": "amorphous insulators on GaN and silicon carbide", "design": {"channel": "GaN", "host": "Dy", "guest": "Hf", "share": 0.4, "nitrogen": 0}, "what": "one cell of amorphous Dy₀.₆Hf₀.₄O₁.₇", "formula": "Dy22Hf15O63", "method": "Quenched from the melt with the learned potential PET-MAD, which also gave the vibrations, and relaxed with its cell in r²SCAN (our DFT code). The gap with vibrations is from one snapshot, so its difference from the gap at rest is noisy. A gap is at Γ. It passes over one filled level for every 20 anions, and up to as many empty ones that are spread over fewer than ten atoms. The optical permittivity is from r²SCAN in VASP.", "check_against_measurements": {"summary": "Barriers for holes were compared with 18 photoemission values from three groups, mostly of simple oxides on GaN. A change of insulator within one group's values was 0.63 eV off, against 1.03 eV for predicting no change, but among the metal oxides alone it was hardly better than predicting no change. Barriers for electrons failed the same check (1.6 eV off, no better than no change), and oxynitrides, the interface's own dipole and the other properties are unchecked.", "properties": {"barrier for holes": {"bar": "missed, with an error in a change of 0.63 eV, where 0.5 was allowed and predicting no change gives 1.03", "least_change_taken_as_resolved": "0.65 eV"}}, "failed": {"barrier for electrons": "an error in a change of 1.63 eV, against a bar of 0.50 and 1.60 for predicting no change"}}, "known_limit": "Against 12 measured cases on GaN and SiC, ten of this method's conduction edges were within about 0.8 eV, as often high as low. MgO's was about 3 eV too low, and that of an oxide of Al and Ti 1.5 eV too high. So a change in the barrier for electrons between insulators was no better than predicting none. Where our DFT code holds a lanthanide's 4f shell in the core, it uses pslibrary's PAW files with an added f projector. That projector was set by agreement with VASP, so a repeat in VASP isn't wholly independent.", "caveats": ["The learned potential treated Dy as Y. DFT has Dy with its 4f shell in the core, so the edges leave out any 4f levels.", "By our own rule, a cell is partly crystallised if its cations' strongest Bragg peak is over half a perfect crystal's. Glassy ones have 0.15 to 0.4 of it, and some lie between.", "The hybrid's gaps of these glasses can miss those of real films by about 2 eV either way. Silica's is 9.9 eV against a measured 8.9 (Afanas'ev and Stesmans, 2000), and MgO's barriers on GaN are 2.3 eV for holes and 0.1 for electrons, against a measured 1.2 and 2.8 (Supardan and colleagues, 2019)."], "quench_ps": 13.8, "partly_crystallised": false, "density_g_cm3": 8.342, "optical_permittivity_zz": 3.859, "gap_ev": {"r2scan": 4.468, "hse06": 5.46, "dielectric_dependent_pbe0": 6.285, "dielectric_dependent_pbe0_with_vibrations": 5.995}, "cations": {"Dy": {"anions_around": 6.364, "median_bond_angstrom": 2.291}, "Hf": {"anions_around": 5.933, "median_bond_angstrom": 2.086}}, "largest_force_left_ev_angstrom": 0.043, "structure_from_learned_potential": {"lattice_angstrom": [[11.35, 0.0, 0.0], [0.0, 11.35, 0.0], [0.0, 0.0, 11.35]], "sites_fractional": [["Dy", 0.8019, 0.9552, 0.4951], ["Dy", 0.9358, 0.6687, 0.0552], ["Dy", 0.1282, 0.3609, 0.0718], ["Hf", 0.2758, 0.4966, 0.3299], ["Hf", 0.182, 0.6033, 0.8618], ["O", 0.533, 0.242, 0.844], ["O", 0.6288, 0.544, 0.4958], ["Dy", 0.901, 0.3782, 0.8799], ["O", 0.1298, 0.5563, 0.4066], ["O", 0.0395, 0.8314, 0.2889], ["O", 0.2708, 0.4545, 0.9144], ["O", 0.7961, 0.0093, 0.3102], ["O", 0.6118, 0.7442, 0.3899], ["Dy", 0.4335, 0.7477, 0.8084], ["O", 0.2527, 0.6499, 0.7089], ["O", 0.3302, 0.0133, 0.2072], ["O", 0.9603, 0.478, 0.0452], ["O", 0.6313, 0.751, 0.781], ["Hf", 0.3018, 0.7636, 0.5666], ["O", 0.3894, 0.8589, 0.4413], ["Hf", 0.8828, 0.0585, 0.9044], ["O", 0.2678, 0.9803, 0.9526], ["Dy", 0.6484, 0.7872, 0.0091], ["O", 0.6322, 0.8793, 0.5776], ["Dy", 0.9667, 0.1785, 0.6564], ["O", 0.0299, 0.0621, 0.7996], ["Hf", 0.0454, 0.2427, 0.3788], ["Dy", 0.4727, 0.0035, 0.5547], ["O", 0.4243, 0.4166, 0.4166], ["O", 0.5046, 0.1148, 0.0519], ["O", 0.8081, 0.2053, 0.9496], ["O", 0.0162, 0.3009, 0.2138], ["O", 0.5626, 0.0314, 0.7331], ["O", 0.5227, 0.4759, 0.7332], ["O", 0.493, 0.8805, 0.9331], ["Hf", 0.3871, 0.1706, 0.1638], ["Dy", 0.2182, 0.9411, 0.3494], ["O", 0.3062, 0.6942, 0.9579], ["O", 0.8001, 0.7888, 0.1398], ["O", 0.2414, 0.2063, 0.0678], ["Dy", 0.9202, 0.6793, 0.7443], ["O", 0.0461, 0.5076, 0.7771], ["O", 0.0758, 0.2993, 0.5544], ["O", 0.8023, 0.0688, 0.7239], ["O", 0.6536, 0.0854, 0.5071], ["Dy", 0.6302, 0.2665, 0.0137], ["Dy", 0.8013, 0.4425, 0.5454], ["Hf", 0.4644, 0.5148, 0.5645], ["O", 0.4762, 0.3582, 0.1116], ["O", 0.7101, 0.2966, 0.2076], ["Dy", 0.6462, 0.2089, 0.6682], ["O", 0.2999, 0.0836, 0.4683], ["O", 0.7007, 0.5441, 0.2342], ["Dy", 0.3513, 0.8635, 0.0781], ["O", 0.5405, 0.6225, 0.9515], ["O", 0.8382, 0.3214, 0.6961], ["O", 0.0516, 0.2682, 0.9168], ["O", 0.23, 0.4982, 0.1617], ["O", 0.4854, 0.6855, 0.6176], ["Hf", 0.1552, 0.1115, 0.9258], ["Hf", 0.6652, 0.7085, 0.572], ["Hf", 0.6566, 0.557, 0.8354], ["O", 0.8022, 0.6512, 0.9161], ["O", 0.311, 0.4124, 0.61], ["O", 0.2793, 0.1732, 0.816], ["O", 0.2916, 0.7789, 0.241], ["Dy", 0.8647, 0.4242, 0.2154], ["Hf", 0.7509, 0.7024, 0.2849], ["Dy", 0.1227, 0.4781, 0.5948], ["Hf", 0.4463, 0.7345, 0.3128], ["O", 0.363, 0.8829, 0.6827], ["O", 0.2169, 0.3236, 0.3624], ["O", 0.6681, 0.3176, 0.5017], ["O", 0.9678, 0.5996, 0.5633], ["O", 0.0797, 0.0812, 0.3154], ["O", 0.8326, 0.7536, 0.4395], ["O", 0.8871, 0.3476, 0.3941], ["O", 0.0014, 0.0294, 0.0311], ["O", 0.7581, 0.5831, 0.6838], ["Dy", 0.9517, 0.9787, 0.2124], ["Dy", 0.7435, 0.1925, 0.3745], ["Dy", 0.4343, 0.062, 0.8727], ["Hf", 0.3547, 0.2486, 0.4659], ["O", 0.3503, 0.6242, 0.4537], ["O", 0.7127, 0.4216, 0.9239], ["O", 0.0474, 0.7092, 0.9059], ["O", 0.4597, 0.2164, 0.3224], ["O", 0.8321, 0.8296, 0.6653], ["O", 0.7618, 0.9294, 0.9203], ["Dy", 0.3955, 0.5326, 0.0563], ["Dy", 0.5642, 0.4107, 0.284], ["O", 0.4359, 0.5657, 0.2464], ["Dy", 0.3755, 0.3328, 0.7778], ["O", 0.4533, 0.2135, 0.6087], ["Hf", 0.0142, 0.6962, 0.4081], ["Hf", 0.6963, 0.9181, 0.751], ["O", 0.9139, 0.1266, 0.4843], ["O", 0.1448, 0.7987, 0.4989], ["O", 0.9197, 0.6153, 0.2683], ["O", 0.5258, 0.7869, 0.1624]]}, "structure_after_r2scan": {"lattice_angstrom": [[11.156, -0.231, -0.041], [-0.231, 11.463, -0.081], [-0.041, -0.081, 11.307]], "sites_fractional": [["Dy", 0.8011, 0.9643, 0.4949], ["Dy", 0.9424, 0.6678, 0.0589], ["Dy", 0.1235, 0.3517, 0.0662], ["Hf", 0.2729, 0.4913, 0.3286], ["Hf", 0.1819, 0.5966, 0.8629], ["O", 0.5337, 0.2421, 0.8425], ["O", 0.6344, 0.5462, 0.4948], ["Dy", 0.8972, 0.381, 0.877], ["O", 0.1262, 0.5519, 0.4039], ["O", 0.0379, 0.8317, 0.2909], ["O", 0.2681, 0.4499, 0.9133], ["O", 0.7929, 0.0134, 0.3107], ["O", 0.6135, 0.7432, 0.3895], ["Dy", 0.4353, 0.7467, 0.8106], ["O", 0.2499, 0.6444, 0.7077], ["O", 0.3263, 0.0123, 0.2056], ["O", 0.9646, 0.4777, 0.0445], ["O", 0.6353, 0.7548, 0.7896], ["Hf", 0.3062, 0.7607, 0.5664], ["O", 0.3911, 0.8581, 0.4409], ["Hf", 0.8846, 0.0727, 0.9052], ["O", 0.2653, 0.9727, 0.9506], ["Dy", 0.6543, 0.7923, 0.0085], ["O", 0.6307, 0.8804, 0.5782], ["Dy", 0.9741, 0.1842, 0.6622], ["O", 0.0302, 0.0538, 0.7965], ["Hf", 0.0412, 0.2397, 0.3772], ["Dy", 0.4711, 0.005, 0.5561], ["O", 0.4231, 0.4166, 0.4164], ["O", 0.5007, 0.1179, 0.0519], ["O", 0.7998, 0.2129, 0.9479], ["O", 0.0096, 0.2945, 0.2106], ["O", 0.5656, 0.033, 0.7335], ["O", 0.5241, 0.4764, 0.7335], ["O", 0.4964, 0.8833, 0.9349], ["Hf", 0.3837, 0.1705, 0.1646], ["Dy", 0.2155, 0.9379, 0.3493], ["O", 0.3086, 0.6902, 0.9603], ["O", 0.8086, 0.7924, 0.1433], ["O", 0.2358, 0.2015, 0.067], ["Dy", 0.9251, 0.685, 0.7463], ["O", 0.0396, 0.5053, 0.7752], ["O", 0.0804, 0.3023, 0.5523], ["O", 0.8055, 0.0714, 0.7209], ["O", 0.6519, 0.0864, 0.5078], ["Dy", 0.6272, 0.2727, 0.015], ["Dy", 0.8021, 0.4443, 0.5474], ["Hf", 0.4672, 0.5164, 0.565], ["O", 0.4703, 0.3586, 0.1134], ["O", 0.7068, 0.2995, 0.2074], ["Dy", 0.6495, 0.2098, 0.6709], ["O", 0.3004, 0.0815, 0.4674], ["O", 0.6999, 0.5449, 0.2261], ["Dy", 0.354, 0.8627, 0.0785], ["O", 0.5414, 0.6255, 0.9534], ["O", 0.8375, 0.3207, 0.693], ["O", 0.0384, 0.2568, 0.9052], ["O", 0.2258, 0.4915, 0.1603], ["O", 0.4889, 0.685, 0.6201], ["Hf", 0.1562, 0.1, 0.9249], ["Hf", 0.6759, 0.7142, 0.5691], ["Hf", 0.6579, 0.5618, 0.8379], ["O", 0.8069, 0.658, 0.9201], ["O", 0.3118, 0.4098, 0.6096], ["O", 0.2798, 0.1673, 0.8156], ["O", 0.2891, 0.7764, 0.2393], ["Dy", 0.8667, 0.4242, 0.2158], ["Hf", 0.7519, 0.701, 0.2835], ["Dy", 0.1258, 0.4824, 0.5943], ["Hf", 0.4451, 0.7343, 0.3116], ["O", 0.3661, 0.88, 0.6855], ["O", 0.2171, 0.3173, 0.3579], ["O", 0.6632, 0.319, 0.5008], ["O", 0.9692, 0.6023, 0.5648], ["O", 0.0747, 0.0781, 0.3181], ["O", 0.8347, 0.7532, 0.4414], ["O", 0.8857, 0.3502, 0.3939], ["O", 0.9997, 0.0349, 0.033], ["O", 0.7605, 0.5862, 0.6872], ["Dy", 0.9454, 0.9715, 0.2096], ["Dy", 0.7367, 0.1951, 0.3725], ["Dy", 0.4354, 0.0603, 0.8713], ["Hf", 0.3557, 0.2475, 0.4667], ["O", 0.3503, 0.6215, 0.4541], ["O", 0.7113, 0.428, 0.9246], ["O", 0.0541, 0.7062, 0.9083], ["O", 0.463, 0.2172, 0.3232], ["O", 0.8292, 0.8269, 0.6633], ["O", 0.7646, 0.939, 0.9218], ["Dy", 0.3955, 0.5321, 0.0571], ["Dy", 0.5638, 0.4123, 0.2849], ["O", 0.4349, 0.5655, 0.2475], ["Dy", 0.3764, 0.329, 0.7757], ["O", 0.4525, 0.2141, 0.6112], ["Hf", 0.0154, 0.6941, 0.41], ["Hf", 0.6978, 0.9209, 0.7513], ["O", 0.9108, 0.1348, 0.4879], ["O", 0.1474, 0.7959, 0.4998], ["O", 0.9198, 0.6149, 0.2675], ["O", 0.5286, 0.7878, 0.1632]]}, "run_times": ["r²SCAN and HSE06 on the channel's crystal in our DFT code (4 atoms): 11 s on 16 vCPUs (Intel Xeon).", "melt, quench and vibrations of the glass with PET-MAD, 6 runs (100 atoms): 856 to 1,541 s each on 4 vCPUs (AMD EPYC, Intel Xeon).", "r²SCAN relaxation of the glass in our DFT code, 6 runs (100 atoms): 119 to 404 s each on 16 vCPUs (AMD EPYC, Intel Xeon).", "levels of the glass in our DFT code, once with HSE06 and twice with dielectric-dependent PBE0, 6 runs (100 atoms): 365 to 754 s each on 16 vCPUs (AMD EPYC).", "melt and quench of the insulator on the channel with PET-MAD, 10 runs (285 atoms): 618 to 1,987 s each on 16 vCPUs (AMD EPYC, Intel Xeon).", "r²SCAN relaxation of the stack in our DFT code, 10 runs (375 atoms): 428 to 2,221 s each on 16 vCPUs (Intel Xeon)."]}